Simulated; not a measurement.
{"formula": "Cs8Fe2O7", "space_group": "P2_1/c", "property": "relaxed structure and formation energy", "method": {"name": "r²SCAN+U (U = 2.5 eV on Fe)", "program": "dft", "known_error": "On oxides and halides with a U in our tests, it missed measured formation enthalpies by 0.03 eV per atom and volumes by 1% on average. Its competing phases and elements may have used any of our builds. Put on one zero, their energies agreed within 0.13 meV per atom in nine of ten, but about one magnetic run in fifty ended in another state."}, "notes": ["A learned potential took the relaxation's first steps, and DFT finished it. No distortion of lower symmetry was looked for, except any that an order of spins or orbitals brings, so the crystal may be unstable against one.", "The hull is built from a list of measured and predicted phases of these elements, in the same method. Most of those were relaxed by a learned potential and then loosely by DFT, which in a few left the potential's cell as it was.", "The energies of the metals with a U, and of O₂, F₂ and Cl₂, each have a shift that is fitted to measured formation enthalpies.", "A label such as Cs1 counts that element's sites, in the structure's order.", "The formation energy is relative to bcc Cs, Fe's fitted energy and O₂'s fitted energy.", "Our list of phases has no other structure of this formula, so none was compared.", "In our tests on oxides, the gap in r²SCAN with a U missed measured ones by 0.5 eV on average, and was about as often too wide as too narrow.", "r²SCAN+U can choose the wrong magnetic order, or give one to a crystal that really has none."], "values": {"formation_energy_eV_per_atom": -1.517, "energy_above_hull_meV_per_atom": 0, "band_gap_eV": 2.25, "gap_is_direct": false, "least_direct_gap_eV": 2.28, "density_g_per_cm3": 5.09, "volume_Å3_per_atom": 24.71, "magnetic_order": "antiferromagnetic", "kind_of_order_is_decided_in_this_method": true, "net_moment_μB_per_formula_unit": 0.0, "dimensions_of_bonding": 3, "is_polar": false, "nearest_neighbours_Å": {"Fe–O": 1.89, "Cs–O": 2.85}, "neighbours": {"Cs1": "4 O at 2.85 to 3.10 Å [CsO₄, with angles of 64 to 136°]", "Cs2": "5 O at 2.92 to 3.18 Å", "Cs3": "6 O at 2.93 to 3.84 Å, 2 Fe at 3.59 and 3.68 Å and 6 Cs at 3.67 to 3.83 Å", "Cs4": "5 O (4 at 2.89 to 3.17 and 1 at 3.62 Å) and 3 Fe (1 at 3.60, 1 at 3.68 and 1 at 3.74 Å) [1 more O at 3.82 Å]", "Fe": "4 O at 1.89 to 1.97 Å [FeO₄ tetrahedron]", "O1": "2 Fe at 1.97 Å (180° apart) and 4 Cs (2 at 2.92 and 2 at 3.06 Å)", "O2": "1 Fe at 1.91 Å and 5 Cs at 2.86 to 3.05 Å", "O3": "1 Fe at 1.90 Å and 6 Cs at 2.85 to 3.52 Å", "O4": "1 Fe at 1.89 Å and 7 Cs (5 at 2.97 to 3.15 and 2 at 3.62 to 3.84 Å)"}, "shortest_distances_of_other_pairs_Å": {"Cs–Fe": 3.43, "Cs–Cs": 3.59, "Fe–Fe": 3.94}, "lowest_mixture_of_other_formulas": [{"formula": "Cs5FeO4", "space_group": "P2_1/c", "share_of_atoms": 0.588, "formation_energy_eV_per_atom": -1.469, "structure_is_from": "the Materials Project"}, {"formula": "Cs3FeO3", "space_group": "P2_1/c", "share_of_atoms": 0.412, "formation_energy_eV_per_atom": -1.576, "structure_is_from": "the Materials Project"}], "energy_above_that_mixture_meV_per_atom": -4}, "structure": {"cell": {"a": 7.4, "b": 17.992, "c": 7.223, "beta": 119.13}, "sites": [["Cs", "4e", 0.2172, 0.1923, 0.7628], ["Cs", "4e", 0.2298, 0.5074, 0.2674], ["Cs", "4e", 0.246, 0.7142, 0.2905], ["Cs", "4e", 0.3627, 0.0837, 0.3555], ["Fe", "4e", 0.1371, 0.594, 0.6367], ["O", "2a", 0, 0, 0], ["O", "4e", 0.0296, 0.1729, 0.0419], ["O", "4e", 0.1496, 0.6047, 0.904], ["O", "4e", 0.4033, 0.5974, 0.6613]], "relaxed_in": "r²SCAN+U (U = 2.5 eV on Fe)", "before_relaxation": {"source": "a calculated one from the Materials Project", "space_group": "P2_1/c", "cell": {"a": 7.39, "b": 18.034, "c": 7.221, "beta": 118.97}, "sites": [["Cs", "4e", 0.2184, 0.1922, 0.7637], ["Cs", "4e", 0.2286, 0.5076, 0.2688], ["Cs", "4e", 0.2459, 0.7141, 0.2896], ["Cs", "4e", 0.3603, 0.0829, 0.3538], ["Fe", "4e", 0.1384, 0.5948, 0.6385], ["O", "2a", 0, 0, 0], ["O", "4e", 0.0289, 0.1729, 0.0398], ["O", "4e", 0.1516, 0.6053, 0.905], ["O", "4e", 0.4033, 0.5983, 0.6618]]}}, "notes_on_the_results": {"notes": ["Through its 4 O, Fe shares a corner with 1 Fe (Fe–O–Fe 180°). That count leaves out Cs.", "The relaxed crystal is itself among the listed phases, one from the Materials Project, and the Materials Project or the COD lists a sample in its space group.", "Occupations of the d shells' natural orbitals, out of 1 for each spin, with U = 2.5 eV on Fe: Fe, majority 1.00 × 2, 0.99 × 3 and minority 0.24 × 2, 0.21, 0.15, 0.14.", "The band gap is indirect, from the zone-boundary point k = (0.5, 0, −0.5) to Γ. The least direct gap lies at Γ. Here k is in the reciprocal axes of the conventional cell."]}, "run_times": {"relaxation_and_ground_state": ["The learned potential PET-OMat, first guess at the structure, which DFT may not use (34 atoms): 14 s on 4 vCPUs (AMD EPYC).", "r²SCAN+U single point, 19 runs (spin-polarised): from 11 s (34 atoms, 12 k-points, light settings) to 66 s (34 atoms, 60 k-points) on 16 vCPUs (AMD EPYC), summing to 6.8 min.", "r²SCAN+U single point (34 atoms, 12 k-points, light settings): 22 s on 4 vCPUs (AMD EPYC).", "r²SCAN+U relaxation, 2 runs (34 atoms, 12 k-points, spin-polarised, 5 steps): 27 to 42 s each on 16 vCPUs (AMD EPYC).", "r²SCAN+U single point with band energies, 2 runs (34 atoms, 60 k-points, spin-polarised): 76 s (bands at 21 k-points) and 1.9 min (bands at 43 k-points) on 16 vCPUs (AMD EPYC).", "Together these used 3.0 vCPU-hours."]}}